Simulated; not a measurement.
{"formula": "BaWTeO5F2", "space_group": "P2_1/c", "property": "point defect", "of": {"defect": "O vacancy", "site": ["O", "4e", 0.2897, 0.5147, 0.408]}, "method": {"name": "r²SCAN supercell at one k-point, searched from several starting structures in PBEsol, corrected for its size, and set against HSE06's band edges", "program": "VASP 6.6.1, with our DFT code for the band edges and the permittivity, and pydefect 0.10.1 for the correction", "known_error": "Seven anion vacancies' levels were 0.6 eV from measured ones on average; formation energies were 0.5 eV off for Schottky and Frenkel pairs, nearly all in halides, and a like calculation of neutral oxygen vacancies was 0.8 eV off."}, "notes": ["In such a compound of W, HSE06's gap may be too wide as well as too narrow, and the levels' depths err with it. The edges' error also passes into the formation energies of charged states, and of those with a shallow or localised carrier.", "The remaining notes are on the crystal's structure and ground state.", "In a wide-gap oxide of Ti, V, Nb, Ta, Mo or W, the gap in r²SCAN is typically 0 to 15% below the measured edge of absorption, by our tests."], "caution": "Some of these results are doubtful; see the notes after them.", "values": {"host_band_gap_eV": 4.53, "stable_charges": [2, 0], "further_charges_may_be_stable": true, "transition_levels": [{"charges": "+2/0", "above_valence_band_eV": 2.56, "below_conduction_band_eV": 1.97}], "formation_energy_with_fermi_level_at_valence_band_top_eV": {"+2": -3.53, "+1": -0.62, "0": 1.59}, "formation_energy_with_fermi_level_in_mid_gap_eV": 1.0, "growth_for_these_energies": {"favours_the_defect": "most", "chemical_potentials_from_elements_at_0_K_eV": {"O": -1.65}, "in_equilibrium_with": ["elemental Te", "solid WO₃ from the Materials Project", "solid Ba₂WO₃F₄ from the Materials Project"]}, "opposite_growth": {"chemical_potentials_from_elements_at_0_K_eV": {"O": -1.1}, "in_equilibrium_with": ["O₂ gas at 1000 K and 1 bar"], "adds_to_formation_energy_eV": 0.55}, "capture_of_a_carrier": {"charge_before": 1, "captures": "electron", "zero_phonon_line_eV": 2.33, "relaxation_energy_eV": 1.36, "mean_phonon_energy_meV": 47, "huang_rhys_factor": 28.9, "classical_barrier_to_nonradiative_capture_eV": 0.17, "emission_peak_if_radiative_eV": 0.96, "emission_width_at_300_K_eV": 0.7}}, "structure": {"cell": {"a": 5.488, "b": 9.968, "c": 12.33, "beta": 115.14}, "sites": [["Ba", "4e", 0.0793, 0.044, 0.3378], ["W", "4e", 0.3875, 0.2349, 0.641], ["Te", "4e", 0.4287, 0.6114, 0.5714], ["O", "4e", 0.2657, 0.736, 0.7684], ["O", "4e", 0.2885, 0.0984, 0.15], ["O", "4e", 0.2925, 0.1617, 0.7588], ["O", "4e", 0.2897, 0.5147, 0.408], ["O", "4e", 0.4083, 0.2495, 0.9852], ["F", "4e", 0.0002, 0.6715, 0.9718], ["F", "4e", 0.4163, 0.0309, 0.5999]], "relaxed_in": "r²SCAN", "starting_structure": "a measured one from the Crystallography Open Database"}, "ground_state": {"method": "r²SCAN", "program": "our DFT code", "energy_above_hull_meV_per_atom": 0, "magnetic_order": "none"}, "notes_on_the_results": {"notes": ["Charges from +2 to 0 were calculated, in a supercell of 80 atoms whose images lie 11.0 Å apart. There, at one mean-value k-point, away from Γ, VASP relaxed eight defect structures with PBEsol, and then, with r²SCAN, the best at each charge that the defect held. A relaxation stops, often at its first step in the second functional, once it is predicted to gain under 4 meV more in the first or 8 meV in the second, and that gain is counted. One that runs out of steps may have up to 50 meV left. The size correction (after Kumagai and Oba) uses a static permittivity of 8 to 27 by axis. Of two sites it is on the one that is lowest at a charge of +2, by 0.20 eV in PBEsol. Its other charges were started only there, and on another site its levels may differ. Of the five sites that O has, only three were calculated.", "Aligned by the mean electrostatic potential, HSE06's valence-band top lies 0.53 eV below r²SCAN's, and its conduction-band bottom 0.42 eV above r²SCAN's, whose gap is 3.58 eV with the supercell's settings. These values leave out spin–orbit coupling, which narrows the ground state's gap by 0.05 eV. Unless it is said below, a deep level stays put while those edges move, so its depth changes by that edge's shift.", "The level (+2/0) takes more than one electron at once (negative U), and there the charge +1 lies 0.35 eV higher.", "At a charge of +2, its 2 nearest Te (at first 1.92 to 2.07 Å away) move by 0.1 to 0.4 Å outwards. At a charge of 0, its 2 nearest Te (at first 1.92 to 2.07 Å away) move about 0.05 Å inwards.", "At a charge of +1 the defect can capture an electron from the conduction-band bottom, which frees 2.33 eV. The atoms then move, by 4.6 amu^½ Å in mass-weighted distance, and give 1.36 eV to phonons, so the emission peaks at 0.96 eV. Of that relaxation, 0.36 eV is the correction for the cell's size, mostly for the ions' polarisation beyond it. The motion and its forces are only those within the cell. By the forces that set off that motion, the phonons' mean energy is 47 meV, and so the Huang–Rhys factor is 29. That makes the band 0.60 eV wide at half its height in the cold, and 0.70 eV at 300 K. The two states' parabolas cross 0.17 eV up, which is the classical barrier to capture without light. Any error in HSE06's gap passes into these energies. This capture is at the level (+1/0), 2.21 eV above the valence-band top and 2.33 eV below the conduction-band bottom. That isn't among the levels above, since the state at a charge of +1 misses being stable by 0.35 eV where it comes nearest. In that state, with one unpaired electron and 48% of the atoms' spin on one Te, its 2 nearest Te (at first 1.92 to 2.07 Å away) move about 0.1 Å outwards. Stiff modes rule the phonons' mean energy, so the Huang–Rhys factor is a lower bound. The electron is taken from its band's edge, though by this method it first traps itself in this crystal, by 0.92 eV, which would lower the zero-phonon line by as much. In our tests in GaN, this method's emission peaks were 0.15 to 0.9 eV too low.", "It didn't settle on every site, so a lower one may have been missed. No run was made at a negative charge, since the search stops where PBEsol shows no level of the defect's own for more electrons, so such a state isn't ruled out.", "F₂ and O₂ are taken as no richer than at 1000 K and 1 bar, and all else is at 0 K. With the Fermi level less than 1.76 eV above the valence-band top its energy is below zero, so it would form until it had pushed the Fermi level back."]}, "run_times": {"this_property": ["Our DFT code, r²SCAN single point (40 atoms, 16 k-points): 24 s on 4 vCPUs (AMD EPYC).", "Our DFT code, HSE06 single point with band energies (40 atoms, 8 k-points, bands at 1 k-point): 5.1 min on 16 vCPUs (AMD EPYC).", "Our DFT code, r²SCAN single point with band energies (40 atoms, 45 k-points, bands at 4 k-points): 18 s on 16 vCPUs (AMD EPYC).", "Our DFT code, r²SCAN DFPT Γ-point phonons, permittivity and Born charges with their ground state (40 atoms, 16 k-points, further k-points of its own for the field's response): 2.2 min on 16 vCPUs (AMD EPYC).", "pydefect, finite-size charge corrections, 8 runs: 2 to 3 s each on 4 vCPUs, summing to 18 s.", "Its runs, timed or not, include those on the perfect crystal, and any on an element, but not those behind its hull of competing phases."]}}